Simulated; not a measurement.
{"formula": "Mn(OH)Br", "space_group": "P6_3mc", "property": "refractive index and optical absorption", "method": {"name": "r²SCAN+U+rVV10 by independent particles, moved to HSE06's gap, without excitons, local fields, phonons or spin–orbit coupling", "program": "dft", "known_error": "We have no test on magnets, and in our tests on 54 other crystals with direct gaps over 1.2 eV, it missed the refractive index measured below the gap by 3% on average."}, "notes": ["In a magnet one shift for all transitions is crude, and those within an ion's own shell, which colour many such crystals, are missing. Local fields would lower the index and the absorption most for light polarised perpendicular to its layers. In our tests on four layered semiconductors, that index less the one within the layers was 0.2 to 0.6 too high, so a large birefringence may be half the real one, and a small one many times too small or of the wrong sign.", "The onsets share the error of HSE06's gap. We have no test on such magnets, and in our tests on 44 magnetic insulators of 3d metals HSE06 missed the measured gap by 0.7 eV on average.", "The remaining notes are on the crystal's structure and ground state.", "In our tests on oxides of divalent Mn or Ni, the gap in r²SCAN with a U was mostly too narrow, by up to 1.8 eV.", "r²SCAN+U+rVV10 can choose the wrong magnetic order, or give one to a crystal that really has none."], "caution": "The crystal's structure or ground state is in some doubt; see the notes after the results.", "values": {"refractive_index_at_long_wavelengths": 1.91, "electronic_permittivity": 3.65, "refractive_index_at_589_nm": 1.95, "refractive_index_at_589_nm_by_polarisation": {"across c": 1.94, "along c": 1.97}, "birefringence_at_long_wavelengths": 0.026, "birefringence_at_589_nm": 0.025, "abbe_number": 33, "onset_of_direct_absorption_at_1_per_μm_eV": 4.37, "onset_above_band_gap_eV": 0.72, "onset_of_direct_absorption_at_10_per_μm_eV": 5.75, "direct_absorption_at_589_nm_per_μm": 0, "efficiency_of_an_ideal_solar_cell_0.5_μm_thick_by_direct_absorption_percent": 0.0}, "structure": {"cell": {"a": 3.596, "c": 10.462}, "sites": [["Mn", "2b", "1/3", "2/3", 0], ["O", "2a", 0, 0, 0.0676], ["H", "2a", 0, 0, 0.1604], ["Br", "2b", "1/3", "2/3", 0.326]], "relaxed_in": "r²SCAN+U+rVV10 (U = 1.7 eV on Mn)", "starting_structure": "a calculated one from the Alexandria database"}, "ground_state": {"method": "r²SCAN+U+rVV10", "program": "dft", "energy_above_hull_meV_per_atom": 36, "magnetic_order": "antiferromagnetic"}, "notes_on_the_results": {"notes": ["Every transition is moved up by 0.82 eV, which makes the least direct gap 3.66 eV, as in HSE06. That is also its band gap, to within 0.02 eV.", "The transition across r²SCAN+U+rVV10's least direct gap, at Γ, is weak: its Kane energy 2|p|²/m is 0.02 eV, as a mean over polarisations (0.02 across c and 0.00 along c). That is summed over the 2 transitions within about 0.03 eV of the lowest. The first transition at that point whose mean Kane energy is 1 eV or more lies 0.66 eV higher.", "Direct absorption that is under 1 per μm, but can still matter in a thick piece, begins at the least direct gap of 3.66 eV.", "Some polarisation reaches 1 per μm at 4.33 eV, and at 5.10 eV all of them do, a spread of 0.77 eV. By axis, it is first reached at 4.33 eV across c and 5.10 eV along c.", "Up to 11 eV, the mean ε₂, smoothed by 0.1 eV, has peaks of 2.7 at 6.3 eV, 4.9 at 7.4 eV, 5.0 at 8.3 eV and 5.4 at 9.7 eV.", "The remaining notes are on the crystal's structure and ground state.", "The crystal lies 36 meV per atom above another structure of this formula, one from our own calculations in space group C2/m.", "In rougher runs, whose k-points may differ, another magnetic order lies only 1.0 meV per Mn above the one that is given, and has a gap in r²SCAN+U+rVV10 that is about 0.3 eV wider."]}, "run_times": {"this_property": ["HSE06 single point (8 atoms, 72 k-points, spin-polarised): 14 s on 16 vCPUs (Intel Xeon).", "r²SCAN+U+rVV10 single point with independent-particle optics (8 atoms, 576 k-points, 65 bands, k·p interpolation between the k-points, spin-polarised): 48 s on 16 vCPUs (Intel Xeon).", "r²SCAN+U+rVV10 single point with independent-particle optics (8 atoms, 576 k-points, 1 k-point for the optics, 24 empty bands, spin-polarised): 42 s on 16 vCPUs (Intel Xeon).", "Together these used 28 vCPU-minutes."]}}